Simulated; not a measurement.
{"formula": "CaPt4Bi", "space_group": "F-43m", "property": "plasma frequency and Fermi velocity", "method": {"name": "r²SCAN", "program": "The DFT code and BoltzTraP2 26.3.1", "known_error": "In our tests on 28 metals, its plasma frequencies missed the measured ones by 13% in the median and were mostly too high, most of all in the magnets Fe and FeSn, at 1.7 and 2.6 times the measured."}, "notes": ["BoltzTraP2 interpolated the bands from 413 irreducible k-points. The sums over the Fermi surface are at 300 K, without spin–orbit coupling. The plasma frequency is Drude's, unscreened. All electrons are taken to have one mean free path λ, which isn't calculated. Correlations that make electrons heavier are left out."], "caution": "The crystal's structure or ground state is in some doubt; see the notes after the results.", "values": {"plasma_frequency_eV": 3.1, "rms_fermi_velocity_1e5_m_per_s": 2.8, "resistivity_times_mean_free_path_1e-16_ohm_m2": 16.9}, "structure": {"cell": {"a": 7.668}, "sites": [["Ca", "4a", 0, 0, 0], ["Pt", "16e", 0.6251, 0.6251, 0.6251], ["Bi", "4c", 0.25, 0.25, 0.25]], "relaxed_in": "r²SCAN", "starting_structure": "a calculated one from the Alexandria database"}, "ground_state": {"method": "r²SCAN", "program": "dft", "energy_above_hull_meV_per_atom": 82, "magnetic_order": "none"}, "notes_on_the_results": {"notes": ["On their own k-mesh, these sums have 0.88 states per eV and atom at the Fermi level.", "The remaining notes are on the crystal's structure and ground state.", "Spin–orbit coupling takes the ground state's density of states at the Fermi level from 0.79 to 0.57 per eV per atom. So large a change may come from a sharp peak, and is then unreliable."]}, "run_times": {"this_property": ["r²SCAN single point with band energies, 6 runs (6 atoms, 432 k-points): from 10 s (bands at 35 k-points) to 37 s (bands at 320 k-points) on 4 vCPUs (AMD EPYC), summing to 2.4 min.", "r²SCAN single point with band energies (6 atoms, 432 k-points, bands at 413 k-points): 15 s on 16 vCPUs (AMD EPYC).", "BoltzTraP2, band interpolation and Boltzmann transport, 4 runs (6 atoms, 4 bands): from 3 s (72 irreducible k-points) to 5 s (413 irreducible k-points) on 4 vCPUs (AMD EPYC), summing to 16 s.", "Together these used 15 vCPU-minutes."]}}